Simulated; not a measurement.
{"formula": "RaV2F6", "space_group": "P-31m", "property": "band gap", "method": {"name": "HSE06, without phonons or spin–orbit coupling, but for the values that name the coupling", "program": "dft", "known_error": "In our tests on 44 magnetic insulators of 3d metals, HSE06 missed the measured gap, mostly an edge of absorption, by 0.7 eV on average, and was usually too wide."}, "notes": ["HSE06's band edges were sought on its k-mesh, at points where the ground state's bands lie at or near their edges, and where its own levels pointed to a narrower gap. So a place that symmetry doesn't fix is usually taken from those bands, and is only rough.", "Excitations within a partly filled d shell can absorb light far below this gap.", "That is with the moments along c, and is only an estimate, since a magnet's band edges may be other states in the two methods.", "Coordinates of k are in the reciprocal axes of the conventional cell.", "The remaining notes are on the crystal's structure and ground state.", "Nearly all the compounds of Ra from which the hull is built are copies of like elements' compounds, so a missing competing phase is likelier than usual.", "r²SCAN+U can choose the wrong magnetic order, or give one to a crystal that really has none."], "values": {"band_gap_eV": 3.07, "gap_type": "indirect, but nearly direct", "valence_top_at": "near k = (0.34, 0.32, 0.4)", "conduction_bottom_at": "Γ", "least_direct_gap_eV": 3.09, "least_direct_gap_at": "Γ", "band_gap_with_spin_orbit_eV": 3.06, "sizes_of_the_largest_moments_within_atomic_spheres_μB": {"V": 2.29}}, "structure": {"cell": {"a": 5.497, "c": 5.816}, "sites": [["Ra", "1a", 0, 0, 0], ["V", "2d", "1/3", "2/3", 0.5], ["F", "6k", 0.3698, 0, 0.3005]], "relaxed_in": "r²SCAN+U (U = 1 eV on V)", "starting_structure": "a guess, made by putting other elements into another crystal's structure, with its cell estimated from like compounds, by learned potentials and a fit to DFT's volumes"}, "ground_state": {"method": "r²SCAN+U", "program": "dft", "energy_above_hull_meV_per_atom": 29, "band_gap_eV": 2.13, "band_gap_with_spin_orbit_eV": 2.12, "magnetic_order": "antiferromagnetic"}, "notes_on_the_results": {"notes": ["The gap with spin–orbit coupling is HSE06's, less the 0.01 eV that the coupling takes from the gap in r²SCAN+U on this structure."]}, "run_times": {"this_property": ["HSE06 single point with band energies (9 atoms, 4×4×4 k-mesh, bands at 1 k-point, spin-polarised): 51 s on 16 vCPUs (Intel Xeon)."]}}